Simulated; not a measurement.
{"title": "Si in place of In, by its depth in InAs(001)-β2(2×4)", "sort": "surface segregation", "process": "epitaxy on InAs from the vapour, or its doping, pretreatment or contamination", "equation": "Si (deep) + In (shallow) → Si (shallow) + In (deep)", "surface": "InAs(001)-β2(2×4): two As dimers on top and one in a trench. It is clean.", "series": [{"series": "surface segregation, as the crystal changes (dopant: Si; its sublattice: cation sites; face: (001)-β2(2×4); cover: none)", "what_changes": "the crystal", "here": "InAs"}, {"series": "surface segregation, as the face changes (dopant: Si; its sublattice: cation sites; crystal: InAs; cover: none)", "what_changes": "the face", "here": "(001)-β2(2×4)"}, {"series": "surface segregation, as the dopant changes (its sublattice: cation sites; crystal: InAs; face: (001)-β2(2×4); cover: none)", "what_changes": "the dopant", "here": "Si"}], "method": {"slab": "The slab has 11 atomic layers, and was built at the bulk's r²SCAN+rVV10 lattice constants. Its lowest two layers are held, as is the underside's ending of H on three dangling bonds in four. The top's reconstruction and cover were chosen, and weren't tested against others. The dopant was relaxed from the lattice's sites, and from those with four neighbours in the lattice also with one bond stretched. No other form, such as an interstitial, was searched for. For this record DFT relaxed all but the 56 held atoms of the slab's 188 (In₇₅SiAs₈₈H₂₄), in a periodic cell of 17.20 by 17.20 Å at 90° (2.96 nm²) that is 30 Å high.", "dft": "Plane-wave PAW DFT in our DFT code, with a cutoff of 510 eV (around which the plane waves fade out), the single k-point (0.25, 0.25), Gaussian smearing of 0.02 eV and a dipole correction. Structures were converged on r²SCAN+rVV10's own forces, to 0.03 eV/Å unless a doubt says otherwise, by our optimiser, in which a learned potential only chooses the next point. Each energy is then a single point with a search for lower electronic states, magnetic ones included. The values in HSE06-D3(BJ), rev-vdW-DF2 and RPBE are such single points on r²SCAN+rVV10's structures, and not those methods' own minima or saddles. RPBE has no dispersion term, so can put a state that dispersion binds, as it does a large adsorbed molecule, far too high. The values on a finer k-mesh are single points on the same structures.", "search": "Each slab was relaxed by DFT from the built lattice, with no search for rebuilt forms, so a lower form may exist.", "warnings": "The optimiser's points go through the program's interface for dynamics, which can warn of a trajectory's energy whenever the search jumps to an unrelated structure. A real change of electronic state at a given structure shows against its single point, and is then listed as a doubt."}, "known_errors": ["This sort of step missed our check against measurements. Against 6 measured segregation enthalpies on Si(001) and Ge(001), r²SCAN+rVV10 was off by 0.29 eV on average (53% of their mean size), and too low in 4. On the same structures the error was 0.30 eV (53%) in HSE06-D3(BJ), 0.26 eV (47%) in rev-vdW-DF2, 0.28 eV (51%) in RPBE. Of 9 differences over 0.3 eV between those cases, r²SCAN+rVV10 had the right sign in 8, and was off by 0.39 eV (72%) on average. The references are all one laboratory's, from growth that may not have reached equilibrium, and no compound was checked.", "On our structures, mostly of non-metals, VASP's single points repeated 133 of r²SCAN+rVV10's barriers to 0.008 eV on average (1% of their mean size), and 159 reaction energies to 0.012 eV (1%). A finer k-mesh moved such values by under 0.01 eV on average (under 1%), and by 0.17 eV at most.", "Segregation energies can depend more on the k-mesh than that average, where the dopant gives a carrier. A dopant can also give its carrier to the surface's own states, and its energy then needn't have levelled off by the deep reference's layer.", "Energies are electronic ones, extrapolated to no smearing, with no zero-point, thermal or entropy terms and no spin–orbit coupling. They hold for this slab and coverage, and the slab's size wasn't varied for this case."], "values": [{"quantity": "segregation energy to the second atomic layer (a fourfold site)", "definition": "The neutral slab's energy with the Si atom there, less that with it in the sixth atomic layer, so it's negative where the shallower site is favoured. There is one Si atom to 296 Å² of the face, so neither state is the dilute bulk's. Where a layer has several such sites, the lowest counts.", "eV": {"r²SCAN+rVV10": -0.1, "HSE06-D3(BJ)": -0.13, "rev-vdW-DF2": -0.07, "RPBE": -0.04, "r²SCAN+rVV10 on a finer k-mesh": -0.08}, "agreement": "The slab's 3 methods with dispersion agree on the sign, and span 0.06 eV. RPBE, without dispersion, has the same sign as r²SCAN+rVV10."}, {"quantity": "segregation energy to the second atomic layer (a threefold site)", "definition": "As for the value before, at this site.", "eV": {"r²SCAN+rVV10": 0.06, "HSE06-D3(BJ)": -0.03, "rev-vdW-DF2": 0.34, "RPBE": 0.31, "r²SCAN+rVV10 on a finer k-mesh": null}, "agreement": "The slab's 3 methods with dispersion lie on both sides of zero, and span 0.37 eV. RPBE, without dispersion, has the same sign as r²SCAN+rVV10."}, {"quantity": "segregation energy to the fourth atomic layer", "definition": "As for the value before, at this site.", "eV": {"r²SCAN+rVV10": -0.09, "HSE06-D3(BJ)": -0.11, "rev-vdW-DF2": -0.12, "RPBE": -0.13, "r²SCAN+rVV10 on a finer k-mesh": -0.09}, "agreement": "The slab's 3 methods with dispersion agree on the sign, and span 0.03 eV. RPBE, without dispersion, has the same sign as r²SCAN+rVV10."}], "notes": ["HSE06-D3(BJ)'s values are less sure, since the program warned of the state “Si in the second atomic layer (a fourfold site)”, the state “Si in the fourth atomic layer” and the state “Si in the sixth atomic layer” (gap may close).", "In HSE06-D3(BJ) the atoms' moments differ much from r²SCAN+rVV10's in the state “Si in the fourth atomic layer” and the state “Si in the sixth atomic layer”.", "r²SCAN+rVV10 on a finer k-mesh gave no energy for the state “Si in the second atomic layer (a threefold site)”. Its calculation crashed, or ran out of time or memory."], "states": {"about": "All of these are r²SCAN+rVV10's, unless a key names another method. An atom's number is its place in the cell, and a bonded neighbour is any atom within about 1.3 times the sum of the covalent radii, which at a saddle can be a mere contact. Bader's charges are left out where their basins were doubtful, and on a slab with covalent bonds between like atoms, where their signs can mislead. Löwdin's are on another scale, and are too positive by the electrons that their orbitals miss, as their mean shows. Atoms' moments are Hirshfeld's. A slab's gap and edges are those of the whole thin slab at its k-points, surface states and underside included, so they aren't the material's own. Those points omit Γ, so they can overstate even the slab's gap, and serve only to compare states. The dipole is the whole cell's, and is positive where its positive end is on top.", "each": [{"state": "Si in the second atomic layer (a fourfold site)", "formula": "In₇₅SiAs₈₈H₂₄", "forms_relaxed_by_dft": 2, "bonded_neighbours_Å": {"Si13": "As30 2.35, As4 2.43, As3 2.43, As26 2.50"}, "loewdin_charges_e": {"Si13": 0.31, "mean of all atoms": 0.02}, "gap_eV": {"r²SCAN+rVV10": 0.0, "HSE06-D3(BJ)": 0.08}, "dipole_e_Å": -0.33, "positions_Å": "As3 4.71 7.20 22.01; As4 8.37 7.20 22.01; Si13 6.54 6.81 20.46; As26 6.54 4.52 19.48; As30 6.54 8.54 18.86"}, {"state": "Si in the second atomic layer (a threefold site)", "formula": "In₇₅SiAs₈₈H₂₄", "forms_relaxed_by_dft": 2, "bonded_neighbours_Å": {"Si17": "As31 2.36, As6 2.37, As35 2.45"}, "loewdin_charges_e": {"Si17": 0.22, "mean of all atoms": 0.02}, "moments_muB": {"cell": 1.0, "Si17": 0.49}, "gap_eV": {"r²SCAN+rVV10": 0.64, "HSE06-D3(BJ)": 0.9}, "band_edges_from_the_vacuum_eV": {"r²SCAN+rVV10": {"highest_filled": -4.93, "lowest_empty": -4.29}, "HSE06-D3(BJ)": {"highest_filled": -5.05, "lowest_empty": -4.15}}, "dipole_e_Å": -0.68, "positions_Å": "As6 8.87 10.02 21.98; Si17 10.59 10.51 20.43; As31 10.93 8.75 18.88; As35 10.78 12.67 19.28"}, {"state": "Si in the fourth atomic layer", "formula": "In₇₅SiAs₈₈H₂₄", "forms_relaxed_by_dft": 8, "bonded_neighbours_Å": {"Si47": "As30 2.36, As31 2.39, As59 2.40, As63 2.40"}, "loewdin_charges_e": {"Si47": 0.4, "mean of all atoms": 0.02}, "gap_eV": {"r²SCAN+rVV10": 0.0, "HSE06-D3(BJ)": 0.07}, "dipole_e_Å": -0.5, "positions_Å": "As30 6.72 8.60 18.76; As31 10.70 8.62 18.66; Si47 8.66 8.61 17.42; As59 8.68 6.56 16.17; As63 8.67 10.65 16.16"}, {"state": "Si in the sixth atomic layer", "formula": "In₇₅SiAs₈₈H₂₄", "forms_relaxed_by_dft": 12, "bonded_neighbours_Å": {"Si79": "As64 2.37, As99 2.40, As63 2.41, As95 2.42"}, "loewdin_charges_e": {"Si79": 0.4, "mean of all atoms": 0.02}, "gap_eV": {"r²SCAN+rVV10": 0.0, "HSE06-D3(BJ)": 0.07}, "dipole_e_Å": -0.67, "positions_Å": "As63 8.88 10.82 15.94; As64 12.78 10.81 15.88; Si79 10.84 10.77 14.53; As95 10.83 8.74 13.21; As99 10.88 12.77 13.19"}]}, "run_times": ["a run of our DFT code that needed more memory, 25 runs (188 atoms): 1,200 to 5,646 s each on 32 vCPUs (AMD EPYC, Intel Xeon).", "r²SCAN+rVV10 relaxation in our DFT code, with the learned potential PET-MAD choosing the steps, 24 runs (188 atoms): 1,643 to 3,913 s each on 60 vCPUs (AMD EPYC, Intel Xeon).", "r²SCAN+rVV10 single point in our DFT code, with a search for lower electronic states, 27 runs (188 atoms): 340 to 2,455 s each on 32 vCPUs (AMD EPYC, Intel Xeon).", "rev-vdW-DF2 single point in our DFT code, with a search for lower electronic states, 4 runs (188 atoms): 154 to 711 s each on 32 vCPUs (AMD EPYC, Intel Xeon).", "RPBE single point in our DFT code, with a search for lower electronic states, 4 runs (188 atoms): 179 to 770 s each on 32 vCPUs (AMD EPYC, Intel Xeon).", "HSE06-D3(BJ) single point in our DFT code, with a search for lower electronic states, 4 runs (188 atoms): 69 to 77 s each on one H100.", "a run of our DFT code that needed more memory, 4 runs (188 atoms): 849 to 1,089 s each on 60 vCPUs (AMD EPYC)."]}